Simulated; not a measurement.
{"formula": "TaV2", "space_group": "Fd-3m", "property": "the elastic constants, and the bulk, shear and Young's moduli", "method": {"name": "small strains, starting from the crystal as relaxed in r²SCAN+rVV10", "program": "our DFT code", "run_in": "r²SCAN+rVV10", "as_run": ["Our DFT code strained the relaxed crystal, in r²SCAN+rVV10."], "in_general": "The cell is strained slightly along each independent direction, its atoms are relaxed, and the elastic constants are read from the stresses, in the ground state's own method and magnetic order. The moduli are Hill's means for a dense polycrystal at 0 K. They say how a perfect crystal gives at first, and nothing of when it yields or breaks. Our DFT code, VASP or ABINIT gives the forces and stresses, and our own scripts fit the constants to them. Outside our DFT code they also relax the atoms, and they correct VASP's stress for its cutoff."}, "notes": ["Our DFT code strained the relaxed crystal, in r²SCAN+rVV10."], "structure": {"origin_choice": 2, "cell": {"a": 7.081}, "sites": [["Ta", "8a", 0.125, 0.125, 0.125], ["V", "16d", 0.5, 0.5, 0.5]], "relaxed_in": "r²SCAN+rVV10", "starting_structure": "a measured one from the Crystallography Open Database"}, "values": {"bulk_modulus_in_GPa": 213, "shear_modulus_in_GPa": 33, "Young's_modulus_in_GPa": 95}, "notes_on_the_results": {"notes": ["Elastic constants in GPa (atoms relaxed under strains of about 2%): C₁₁ = 274, C₁₂ = 182, C₄₄ = 26.8.", "A polycrystal, by Hill's mean: bulk modulus 213 GPa, shear modulus 33.3 GPa, Young's modulus 95.0 GPa, Poisson's ratio 0.43."]}, "run_times": {"this_calculation": ["Our DFT code, r²SCAN+rVV10 relaxation in a fixed cell for the elastic constants, 2 runs (6 atoms, 14×14×14 k-mesh, 3 steps): 33 to 36 s each on 16 vCPUs (AMD EPYC)."]}}